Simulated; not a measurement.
{"formula": "Sc3GaTe2", "space_group": "C2/m", "property": "optical response and colour of a metal", "method": {"name": "r²SCAN", "program": "dft", "known_error": "In our tests on 21 metals, its reflectance near 633 nm missed the measured one by 4 percentage points in the median, but by 19 to 28 in copper, TiN and AuAl₂, and in an earlier test by 38 in VN."}, "notes": ["The spectrum is that of independent particles, without local fields or spin–orbit coupling. The free electrons' damping isn't calculated, but taken as 0.1 eV. The transitions between bands are smeared by 0.1 eV, and their lifetimes, which would smooth peaks and dips, are left out.", "A reflectance is a flat surface's at normal incidence, and the colour is that of its mirror reflection in daylight. They and ε are means over polarisations. The film is free-standing and has that mean ε, and the sunlight is AM1.5G. The sphere is far smaller than the wavelength, and a value for a range is a mean over photon energy.", "The lowest plasmon is taken as the first energy at which ε₁ rises through zero with an ε₂ under 2, or under 5 if that zero is sharp. The strongest peak of energy loss can lie far higher. Over 8 eV ε₁ often grazes zero, so the plasmon can be many eV wide, and another zero could have counted. Its energy hasn't been tested against measurement."], "structure": {"cell": {"a": 7.053, "b": 12.223, "c": 7.164, "beta": 109.22}, "sites": [["Sc", "4i", 0.2794, 0, 0.7776], ["Sc", "8j", 0.2474, 0.3235, 0.7733], ["Ga", "4g", 0, 0.3322, 0], ["Te", "2a", 0, 0, 0], ["Te", "2d", 0, 0.5, 0.5], ["Te", "4h", 0, 0.1606, 0.5]], "relaxed_in": "r²SCAN", "starting_structure": "a calculated one from the Alexandria database"}, "values": {"unscreened_plasma_energy_of_free_electrons_eV": 2.03, "least_unscreened_plasma_energy_over_polarisations_eV": 1.89, "polarisation_of_plasmon_and_onset": "in the direction in which the crystal conducts best", "lowest_plasmon_eV": 15.98, "interband_onset_eV": null, "reflectance_percent": {"450 nm": 38, "550 nm": 38, "633 nm": 38, "650 nm": 38}, "permittivity_at_633_nm": {"ε1": 4.7, "ε2": 11}, "interband_ε2": {"0.5 eV": 22, "0.75 eV": 23, "1 eV": 22, "1.25 eV": 18, "1.5 eV": 16, "2 eV": 11, "3 eV": 11, "5 eV": 8.1}, "colour_CIELAB": {"L*": 68, "a*": 0, "b*": 0, "C*": 0}, "sunlight_absorbed_by_an_opaque_piece_percent": 56, "daylight_through_a_10_nm_film_percent": 38, "width_of_hyperbolic_range_eV": 0.0, "absorption_of_a_small_sphere_in_water_um2_per_um3": {"400 to 700 nm": 16, "700 to 1350 nm": 7.3}, "mean_interband_ε2_from_800_to_2500_nm": 20}, "ground_state": {"method": "r²SCAN", "program": "dft", "energy_above_hull_meV_per_atom": 48, "magnetic_order": "none"}, "notes_on_the_results": {"notes": ["The free electrons' plasma energy is 2.03 eV (2.1 at 8° from a, 2.1 along b and 1.9 nearly perpendicular to the ab plane). The plasmon is given for light polarised in the direction in which the crystal conducts best. That polarisation's ε₁ first rises through zero at 0.44 eV, but with an ε₂ of 32 that is too damped to count as a plasmon. The lowest zero that is sharp, or has little loss, is the plasmon at 15.98 eV.", "Up to 8 eV, the mean ε₂ of the transitions between bands has a local peak of 9.1 at 4.3 eV. For light polarised in the direction in which the crystal conducts best, the ε₂ of the transitions between bands is already over 1 at 0.3 eV, the lowest energy that is looked at, so no onset is given. A clear window, in which it stays under 1 just above the plasmon, is looked for only where the plasmon lies under 5 eV.", "At 633 nm, depending on the polarisation, the reflectance runs from 34 to 43%, a contrast of 9 points.", "Between 0.5 and 5 eV, a small sphere of it in water absorbs with its most prominent peak at 3.53 eV, where its cross-section for each volume is 34 μm² per μm³ and ε is 0.85 + 7.3i for the polarisation that absorbs most. By 5 eV that cross-section has risen further, to 53. The sphere's plasmon needs ε₁ near −3.5 and a small ε₂.", "From 4.90 eV to 5.90 eV, ε₁ is negative for one polarisation and positive for another, and that is the widest of several such stretches. But to count as hyperbolic it has to be larger in size than ε₂ in both, and no such range is 0.05 eV wide. Within that stretch it comes nearest at 5.56 eV, where ε is −0.56 + 6.1i along a and 0.60 + 6.5i perpendicular to the ab plane."]}, "run_times": {"this_property": ["r²SCAN single point with independent-particle optics (12 atoms, 6×6×6 k-mesh, 191 bands, k·p interpolation between the k-points): 84 s on 16 vCPUs (Intel Xeon)."]}}